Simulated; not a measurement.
{"formula": "KAg2YF6", "space_group": "R3", "property": "refractive index and optical absorption", "method": {"name": "r²SCAN by independent particles, moved to HSE06's gap, without excitons, local fields, phonons or spin–orbit coupling", "program": "dft", "known_error": "In our tests on 54 crystals with direct gaps over 1.2 eV, it missed the refractive index measured below the gap by 3% on average, while Abbe numbers were about a quarter too high, and absorption near the edge was often only half the measured."}, "notes": ["The onsets rest on HSE06's gap, which is too narrow in such halides, and leave out excitons, which lower a real edge and so take back part of that error. In our tests on five, that gap lay from 1.5 eV under the measured edge of absorption to 0.3 above it.", "The remaining notes are on the crystal's structure and ground state.", "r²SCAN puts Cu's and Ag's filled d levels too high, so such a compound's gap is typically 1 to 2 eV too narrow, and can close."], "caution": "Some of these results are doubtful; see the notes after them.", "values": {"refractive_index_at_long_wavelengths": 1.52, "electronic_permittivity": 2.3, "refractive_index_at_589_nm": 1.53, "birefringence_at_long_wavelengths": 0.003, "birefringence_at_589_nm": 0.003, "abbe_number": 61, "onset_of_direct_absorption_at_1_per_μm_eV": 4.99, "onset_above_band_gap_eV": 0.73, "onset_of_direct_absorption_at_10_per_μm_eV": 7.71, "direct_absorption_at_589_nm_per_μm": 0, "efficiency_of_an_ideal_solar_cell_0.5_μm_thick_by_direct_absorption_percent": 0.0}, "structure": {"cell": {"a": 6.183, "c": 15.695}, "sites": [["K", "3a", 0, 0, 0], ["Ag", "3a", 0, 0, 0.2206], ["Ag", "3a", 0, 0, 0.7261], ["Y", "3a", 0, 0, 0.5079], ["F", "9b", 0.0363, 0.3443, 0.1096], ["F", "9b", 0.0705, 0.6792, 0.2651]], "relaxed_in": "r²SCAN", "starting_structure": "a calculated one from the Alexandria database"}, "ground_state": {"method": "r²SCAN", "program": "dft", "energy_above_hull_meV_per_atom": 89, "magnetic_order": "none"}, "notes_on_the_results": {"notes": ["Every transition is moved up by 1.52 eV, which makes the least direct gap 4.28 eV, as in HSE06. The band gap in HSE06 is 4.25 eV, and without phonons nothing is absorbed between the two.", "The transition across r²SCAN's least direct gap, at Γ, is forbidden or nearly so: its Kane energy 2|p|²/m is under 0.01 eV. The first transition at that point whose mean Kane energy is 1 eV or more lies 2.85 eV higher.", "Direct absorption that is under 1 per μm, but can still matter in a thick piece, begins at the least direct gap of 4.28 eV.", "The polarisations' onsets lie close together: their spread, from where one reaches 1 per μm to where all do, is 0.03 eV.", "Up to 11 eV, the mean ε₂, smoothed by 0.1 eV, has peaks of 1.6 at 9.1 eV and 1.5 at 10.0 eV.", "Spin–orbit coupling, which is left out, narrows the least direct gap by 0.12 eV, and may move the onsets by as much."]}, "run_times": {"this_property": ["HSE06 single point (10 atoms, 4×4×4 k-mesh): 23 s on 16 vCPUs (Intel Xeon).", "r²SCAN single point with independent-particle optics (10 atoms, 98 k-points, 91 bands, k·p interpolation between the k-points): 48 s on 4 vCPUs (Intel Xeon).", "r²SCAN single point with independent-particle optics (10 atoms, 98 k-points, 1 k-point for the optics, 23 empty bands): 23 s on 4 vCPUs (Intel Xeon).", "Together these used 11 vCPU-minutes."]}}